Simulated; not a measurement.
{"formula": "KCu3S2", "space_group": "C2/m", "property": "relaxed structure and ground state", "method": {"name": "BLYP", "program": "dft", "in_general": "The crystal is relaxed with density functional theory in a plane-wave PAW code, using BLYP, a GGA functional, with spin. DFT starts from a learned potential's guess (PET-MAD or PET-OMat) where that lies near the starting structure, and from the starting structure too where the guess goes far. A few collinear magnetic orders are tried wherever a moment survives, and the relaxation keeps the starting symmetry unless such an order lowers it. All this is at 0 K, for perfectly ordered crystals, without zero-point energy, spin–orbit coupling, a Hubbard U or long-range dispersion forces."}, "structure": {"cell": {"a": 15.267, "b": 4.011, "c": 9.384, "beta": 120.6}, "sites": [["K", "4i", 0.1338, 0, 0.0356], ["Cu", "4i", 0.0942, 0, 0.4089], ["Cu", "4i", 0.2916, 0, 0.6223], ["Cu", "4i", 0.4117, 0, 0.3218], ["S", "4i", 0.1731, 0, 0.6998], ["S", "4i", 0.4633, 0, 0.7503]], "relaxed_in": "BLYP", "starting_structure": "a measured one from the Crystallography Open Database", "before_relaxation": {"space_group": "C2/m", "cell": {"a": 14.773, "b": 3.946, "c": 8.182, "beta": 113.5}, "sites": [["K", "4i", 0.1346, 0, 0.0433], ["Cu", "4i", 0.0606, 0, 0.4021], ["Cu", "4i", 0.3116, 0, 0.5735], ["Cu", "4i", 0.4036, 0, 0.3564], ["S", "4i", 0.1953, 0, 0.6847], ["S", "4i", 0.4796, 0, 0.7605]]}}, "values": {"volume_Å3_per_atom": 20.61, "density_g_per_cm3": 3.95, "formation_energy_eV_per_atom": -0.52, "band_gap_eV": 0.12, "least_direct_gap_eV": 0.27, "magnetic_order": "none"}, "measured": ["Measured at an unlisted temperature: a = 14.773 Å, b = 3.946 Å, c = 8.182 Å and β = 113.50° (Zeitschrift für Naturforschung B 32, 11, 1977; COD 7221193). The relaxed volume is 13.1% larger. In the measured cell, the relaxed fractional coordinates put every atom within 0.59 Å of its measured place."], "notes_on_the_results": {"notes": ["Relaxed KCu₃S₂: space group C2/m, 12 atoms in the primitive cell, 20.61 Å³ per atom, 3.95 g/cm³", "Neighbours: K has 7 S at 3.30 to 3.64 Å and 5 Cu (2 at 3.45, 2 at 3.66 and 1 at 3.69 Å). Cu1 has 3 S (1 at 2.36 and 2 at 2.39 Å) and 3 Cu (1 at 2.64 and 2 at 2.77 Å). Cu2 has 2 S at 2.26 and 2.27 Å (137° apart) and 5 Cu (1 at 2.64, 2 at 2.77 and 2 at 2.82 Å). Cu3 has 3 S (1 at 2.33 and 2 at 2.34 Å) [CuS₃, with angles of 118°]. S1 has 4 Cu (1 at 2.27, 2 at 2.34 and 1 at 2.36 Å) and 3 K (2 at 3.38 and 1 at 3.50 Å). S2 has 4 Cu (1 at 2.26, 1 at 2.33 and 2 at 2.39 Å) and 4 K (2 at 3.30 and 2 at 3.64 Å). The shortest K–K distance is 3.79 Å.", "DFT ends in this structure from a learned potential's guess, which lay near the starting structure.", "Formation energy: −0.520 eV per atom, from bcc K (space group Im-3m), fcc Cu (space group Fm-3m) and orthorhombic S₈ (space group Fddd).", "Magnetism: no moments survive from a start with parallel spins.", "Band gap (BLYP): 0.12 eV, indirect, from the zone-boundary point k = (1, 0, −0.5) to Γ. The least direct gap is 0.27 eV, at Γ. Here k is in the reciprocal axes of the conventional cell."]}, "run_times": {"this_calculation": ["BLYP single point, 5 runs (12 atoms): from 7 s (48 k-points, light settings) to 21 s (192 k-points) on 4 vCPUs, summing to 70 s.", "BLYP relaxation, 2 runs (12 atoms): 4 s (81 k-points, 2 steps) and 8 s (96 k-points, 9 steps) on 16 vCPUs (AMD EPYC).", "BLYP single point with band energies (12 atoms, 96 k-points, bands at 156 k-points): 9 s on 16 vCPUs (AMD EPYC).", "BLYP single point with band energies (12 atoms, 96 k-points, bands at 10 k-points): 13 s on 4 vCPUs (AMD EPYC).", "Together these used 11 vCPU-minutes."]}}